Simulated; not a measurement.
{"formula": "HgZn2O3", "space_group": "Fdd2", "property": "lattice thermal conductivity", "of": {"temperature_K": 300}, "method": {"name": "the phonons' Boltzmann equation with three-phonon, four-phonon and isotope scattering but none by electrons, and wave-like tunnelling between branches, on forces from r²SCAN", "program": "The DFT code, phono3py 4.13 and FourPhonon 1.3, with our own scripts for the force constants", "known_error": "In our test of r²SCAN near 300 K on 44 crystals that are bonded in three dimensions, it lay typically 13% above single crystals' measured values and 50% above polycrystals', and one in ten was off by a factor of 2. None of those was a metal or a magnet, or held hydrogen."}, "notes": ["Hg and Zn are ordered here on sites with like surroundings, over which a real sample may mix them at random. The conductivity is the ordered model's. Scattering by disorder is left out, so the disordered alloy's may be several times lower, above all where it mixes unlike masses.", "The conductivity is a mean over directions, for the perfect lattice as it is at 0 K, whether or not that survives to this temperature.", "The force constants were fitted to the forces in 70 randomly displaced supercells, without the long-range forces of Born charges, which need a gap.", "In r²SCAN the crystal has no gap, or one of under 0.1 eV. Heat that electrons carry, which is most of a good metal's, is left out, and so is their scattering of phonons. In our test, InAs, InSb and black phosphorus, whose calculated gaps are under 0.1 eV, came within 13% of their measured conductivities. Cu, TiC and θ-TaN came within 15% of the lattice's part in published calculations that have that scattering, but W was 4 times as high. Al was about 2 to 3.5 times as high as published even without it. TiN, HfN, TaC and NbC, which were checked for their high values, were 4 to 9 times as high as published lattice parts.", "The strongest bonds set the cubic forces' share, which says little of a loosely held atom.", "The carriers' medians are weighted by the heat that each mode carries, and that of the free path needn't be the product of the other two. These medians follow whichever modes still carry the heat, so more scattering can raise them.", "Branches are counted from the lowest at each wavevector.", "The phonons' mesh has 300 wavevectors, and a listed mode's share of the heat is that of all its equivalent wavevectors together. The modes nearest Γ also stand for the longer waves that the mesh misses, so their shares, and those of the lowest frequencies, depend on the mesh. The four-phonon rates are sampled at random, so the lifetime and share of a mode that is scattered mostly that way can be far off.", "Tunnelling between branches is in the conductivity, and is left out of the shares of the heat and of the medians.", "An element's sites are numbered in the order in which the structure lists them.", "The heat capacity and the diffusivity too are the vibrations' alone.", "The supercells' electrons are smeared by 0.2 eV, which weakens any anomaly that comes from the Fermi surface.", "Wavevectors q are in the reciprocal axes of the conventional cell.", "The values leave out spin–orbit coupling."], "caution": "The crystal's structure or ground state is in some doubt; see the notes after the results.", "values": {"conductivity_W_per_m_K": 1.5, "conductivity_by_axis_W_per_m_K": {"a": 1.6, "b": 1.3, "c": 1.7}, "isotopically_pure_conductivity_W_per_m_K": 1.5, "conductivity_in_100_nm_grains_W_per_m_K": 1.4, "conductivity_by_axis_within_one_100_nm_grain_W_per_m_K": {"a": 1.5, "b": 1.1, "c": 1.4}, "frequency_below_which_heat_is_carried_in_100_nm_grains_cm-1": {"50%": 107, "90%": 181}, "percent_of_heat_by_the_lowest_three_branches_in_100_nm_grains": 27, "lattice_thermal_diffusivity_mm2_per_s": 0.59, "isochoric_heat_capacity_MJ_per_m3_K": 2.58, "heat_carriers": {"median_free_path_nm": 6.5, "median_speed_km_per_s": 1.6, "median_lifetime_ps": 3.4, "percent_of_heat_capacity_that_carries_half_the_heat": 2.1}, "frequency_below_which_heat_is_carried_cm-1": {"50%": 98, "90%": 176}, "percent_of_heat_by_frequency_cm-1": {"0 to 25": 26, "25 to 50": 13, "50 to 75": 3, "75 to 100": 8, "100 to 125": 12, "125 to 150": 16, "150 to 175": 11, "175 to 200": 5, "200 to 225": 2, "over 225": 4}, "percent_of_heat_by_branch": {"1": 14, "2": 13, "3": 7, "4": 2, "5": 1, "6": 1, "7 to 72": 63}, "modes_that_carry_the_most_heat": [{"branch": 3, "at": "q = (0, 1/3, 0)", "equivalent_wavevectors": 2, "frequency_cm-1": 25, "speed_km_per_s": 4.1, "lifetime_ps": 23, "percent_of_heat": 3.1}, {"branch": 2, "at": "q = (1/5, 1/3, 1/5)", "equivalent_wavevectors": 8, "frequency_cm-1": 25, "speed_km_per_s": 1.9, "lifetime_ps": 16, "percent_of_heat": 2.5}, {"branch": 1, "at": "q = (1/5, 1/3, 1/5)", "equivalent_wavevectors": 8, "frequency_cm-1": 17, "speed_km_per_s": 1.8, "lifetime_ps": 17, "percent_of_heat": 2.4}, {"branch": 1, "at": "q = (0, 1/3, 1/5)", "equivalent_wavevectors": 4, "frequency_cm-1": 12, "speed_km_per_s": 1.8, "lifetime_ps": 37, "percent_of_heat": 2.3}, {"branch": 3, "at": "q = (0, 0, 1/5)", "equivalent_wavevectors": 2, "frequency_cm-1": 28, "speed_km_per_s": 2.8, "lifetime_ps": 22, "percent_of_heat": 2.0}, {"branch": 2, "at": "q = (0, 1/3, 1/5)", "equivalent_wavevectors": 4, "frequency_cm-1": 17, "speed_km_per_s": 1.8, "lifetime_ps": 28, "percent_of_heat": 1.8}, {"branch": 2, "at": "q = (0, 0, 1/5)", "equivalent_wavevectors": 2, "frequency_cm-1": 16, "speed_km_per_s": 2.0, "lifetime_ps": 34, "percent_of_heat": 1.6}, {"branch": 2, "at": "q = (1/5, 0, 1/5)", "equivalent_wavevectors": 4, "frequency_cm-1": 18, "speed_km_per_s": 1.6, "lifetime_ps": 20, "percent_of_heat": 1.2}], "heat_capacity_weighted_anharmonic_linewidth_percent_of_frequency": 3.2, "cubic_forces_at_classical_thermal_displacements_percent_of_harmonic": 24, "four_phonon_percent_of_heat_carrying_phonons_scattering": 22, "tunnelling_percent_of_conductivity": 23}, "structure": {"cell": {"a": 6.769, "b": 20.435, "c": 9.324}, "sites": [["Hg", "16b", 0.0091, 0.1715, 0], ["Zn", "8a", 0, 0, 0.4919], ["Zn", "8a", 0, 0, 0.9938], ["Zn", "16b", 0.0004, 0.3364, 0.9938], ["O", "16b", 0.0016, 0.2636, 0.1336], ["O", "16b", 0.0232, 0.4235, 0.6169], ["O", "16b", 0.0276, 0.0816, 0.6054]], "relaxed_in": "r²SCAN", "starting_structure": "a calculated one from the Alexandria database"}, "ground_state": {"method": "r²SCAN", "program": "dft", "energy_above_hull_meV_per_atom": 82, "magnetic_order": "none"}, "notes_on_the_results": {"notes": ["The conductivity would be 32% higher without four-phonon scattering, and 5% higher in the relaxation-time approximation.", "Our own correction for the longest sound waves, which phono3py's mesh samples poorly, gives 6% of the conductivity.", "The grains' walls are taken to scatter every phonon. The conductivity in grains includes 0.34 W/(m K) of tunnelling, which was calculated again with the walls' scattering added to the modes' widths. The values by axis within one grain include tunnelling.", "Tunnelling isn't calculated again for the mean values without four-phonon scattering and with one isotope of each element, but is held at 0.34 W/(m K).", "By the fitted force constants, the lowest optical mode at Γ is 32 cm⁻¹, moving the atoms mostly along a, with 86% of its kinetic energy on Hg; and the lowest mode of the waves that double the cell, at the zone-boundary point q = (0, 1, 0), is 19 cm⁻¹, moving the atoms mostly along a, with 64% of its kinetic energy on Hg and 26% on Zn (13% on Zn3). Under 40 cm⁻¹ the fit can be off by tens of cm⁻¹, and can hide a weak instability. A mode can be low because its atoms are heavy, so these shares needn't show which atom is held most loosely.", "A separate calculation of its harmonic spectrum, by frozen waves, found no imaginary mode at its own wavevectors.", "The remaining notes are on the crystal's structure and ground state.", "The ground state's bands, in r²SCAN, touch or overlap only slightly, and that functional can close a real gap."]}, "run_times": {"this_property": ["Drawing of randomly displaced supercells: 3 s on 4 vCPUs (Intel Xeon).", "r²SCAN single point, 74 runs: from 25 s (72 atoms, 20 k-points) to 3.3 min (120 atoms, 48 k-points) on 16 vCPUs, summing to 76 min.", "phono3py and FourPhonon, phonon Boltzmann transport with three-phonon scattering and randomly sampled four-phonon processes, after a fit of force constants to given forces (24 atoms, 300 three-phonon q-points): 6.1 min on 16 vCPUs (Intel Xeon).", "Together these used 22 vCPU-hours."]}}